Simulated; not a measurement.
{"formula": "Ag6V2O5(AsO4)2", "space_group": "C2/c", "property": "band gap under pressure", "method": {"name": "r²SCAN, from cells of slightly less and more volume with the shape and atoms relaxed, at 0 K", "program": "dft", "known_error": "In our tests of r²SCAN on nine mostly stiff crystals without moments, the gap's dE/d ln V was on average 1.0 eV from the measured one and its dE/dP 7 meV per GPa, though a soft crystal's error per GPa can be many times that."}, "notes": ["The remaining notes are on the crystal's structure and ground state.", "r²SCAN puts Cu's and Ag's filled d levels too high, so such a compound's gap is typically 0.8 to 1.5 eV too narrow, and can close."], "caution": "Some of these results are doubtful; see the notes after them.", "structure": {"cell": {"a": 18.804, "b": 5.377, "c": 12.987, "beta": 112.18}, "sites": [["Ag", "8f", 0.0014, 0.0222, 0.3887], ["Ag", "8f", 0.2002, 0.019, 0.457], ["Ag", "8f", 0.2069, 0.0181, 0.2021], ["V", "8f", 0.0912, 0.465, 0.7704], ["As", "8f", 0.1203, 0.5003, 0.5386], ["O", "4e", 0, 0.3753, 0.25], ["O", "8f", 0.0676, 0.4118, 0.1136], ["O", "8f", 0.0881, 0.3419, 0.9159], ["O", "8f", 0.1028, 0.1706, 0.7386], ["O", "8f", 0.1154, 0.1886, 0.5193], ["O", "8f", 0.1741, 0.3873, 0.3245], ["O", "8f", 0.2119, 0.4017, 0.1084]], "relaxed_in": "r²SCAN", "starting_structure": "a calculated one from the Materials Project"}, "values": {"gap_slope_with_pressure_meV_per_GPa": null, "gap_slope_with_log_volume_eV": null, "least_direct_gap_slope_with_log_volume_eV": -0.32, "hydrostatic_bulk_modulus_GPa": 75.9}, "ground_state": {"method": "r²SCAN", "program": "dft", "energy_above_hull_meV_per_atom": 4, "band_gap_eV": 1.48, "magnetic_order": "none"}, "notes_on_the_results": {"notes": ["With 2% less and more volume (steps of 0.02 in ln V), and the shape and atoms relaxed, the pressure changes by +1.60 and −1.44 GPa, which is a bulk modulus of 75.9 GPa. Each 1% of volume changes a by 0.23%, b by 0.57% and c by 0.09%, and the angles too.", "The r²SCAN gap changes by −12 meV when squeezed and by +1 meV when stretched. Those make no single slope, as the bottom of the conduction bands moves to another k-point when stretched. The squeezed side alone gives a dE/d ln V of 0.60 eV and the stretched side 0.03, and neither counts as a result.", "The least direct gap changes by +5 meV when squeezed and by −8 meV when stretched, so its dE/d ln V is −0.32 eV and its dE/dP is 4.2 meV per GPa.", "A slope of under 1 eV in the volume is within the method's error, so even its sign is unsure."]}, "run_times": {"this_property": ["r²SCAN relaxation in a fixed cell, 9 runs (46 atoms, 81 k-points): from 34 s (4 steps) to 2.3 min (7 steps) on 16 vCPUs, summing to 14 min.", "r²SCAN single point with band energies, 3 runs (46 atoms, 20 k-points): from 18 s (bands at 27 k-points) to 34 s (bands at 26 k-points) on 16 vCPUs, summing to 75 s.", "Together these used 4.1 vCPU-hours."]}}